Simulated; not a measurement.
{"formula": "Y12Co5Sb", "space_group": "Immm", "property": "altermagnetism and spin splitting", "method": {"name": "r²SCAN", "program": "dft", "known_error": "Its classing of a given order agreed with a second analysis for all 137 antiferromagnets in our tests, so it is as sure as the calculated order and structure."}, "notes": ["The values leave out spin–orbit coupling.", "The remaining notes are on the crystal's structure and ground state.", "r²SCAN can give a metal moments that are too large, or that the real one lacks, and can choose the wrong order."], "caution": "The crystal's structure or ground state is in some doubt; see the notes after the results.", "values": {"is_altermagnet": false, "largest_spin_moment_within_a_sphere_μB": 1.52}, "structure": {"cell": {"a": 9.442, "b": 9.561, "c": 9.92}, "sites": [["Y", "8l", 0, 0.198, 0.2104], ["Y", "8m", 0.3052, 0, 0.3131], ["Y", "8n", 0.2878, 0.1821, 0], ["Co", "2a", 0, 0, 0], ["Co", "4g", 0, 0.3822, 0], ["Co", "4j", 0.5, 0, 0.109], ["Sb", "2c", 0.5, 0.5, 0]], "relaxed_in": "r²SCAN", "starting_structure": "a calculated one from the Alexandria database"}, "ground_state": {"method": "r²SCAN", "program": "dft", "energy_above_hull_meV_per_atom": 0, "magnetic_order": "antiferromagnetic", "kind_of_order_is_decided_in_this_method": false}, "notes_on_the_results": {"notes": ["In the calculated order, spins are parallel out to 4.04 Å, and opposed in all of the Co1–Co3 pairs at 4.84 Å and in none of the Co1–Co2 pairs at 5.91 Å. An element's sites are numbered as they come in the structure. The real crystal's pattern can be another.", "It isn't an altermagnet, since a translation takes one spin's atoms to the other's, which makes the two spins' bands the same at every k-point. None of the orders that were searched is one.", "The remaining notes are on the crystal's structure and ground state.", "The magnetic order is undecided, since the lowest states are too close to rank with confidence."]}}